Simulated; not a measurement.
{"material": "TaRh₃ on Si(001)", "family": "metallic compounds on silicon and germanium", "design": {"semiconductor": "Si", "face": "(001)", "contact": "TaRh3"}, "name": "TaRh₃ on Si(001)", "semiconductor": "Si", "semiconductor_face": "(001)", "contact": "TaRh3", "contact_structure": "relaxed from COD 1537859", "contact_space_group": "Pm-3m", "spin": "none, so any magnetic order is left out", "terminating_element": null, "segregated_element": null, "method": "Periodic cells of alternating semiconductor and contact, each with two interfaces and its own orientation of the contact, which takes the strain. The learned potential PET-MAD chose each cell's endings and arrangement. Our DFT code then relaxed all but the semiconductor's middle in r²SCAN (PAW, 480 eV). A barrier joins r²SCAN's Fermi level to the bulk's HSE06 band edges through the electrostatic potential in that middle, with spin–orbit coupling in the valence edge. It and the interface energy are means of the cell's two interfaces. The interface energy is against the bulk semiconductor and the strained contact, whose strain energy is the learned potential's, at the chemical potentials given, which are in the middle of any range that is left free, and against the pure element for any added atoms. That with no reservoir has each cell at the potentials that favour it least, of those that the two crystals allow. A relaxation has settled once its forces are under 0.12 eV/Å and the next step promises under 0.03 eV, or once they are under 0.35 eV/Å and two steps have gained under 0.03 eV.", "check_against_measurements": {"summary": "This method failed its comparison with measurements on such contacts. Against published barriers of 12 compound contacts on Si and Ge, half of them sputtered nitrides and most with one reading, it was 0.30 eV off (root mean square). The difference between two contacts was 0.36 eV off, which is worse than the 0.26 eV of predicting none, and had the right sign in only 7 of 18 pairs that differ by 0.2 eV or more. Three of the nitrides, including the worst miss, had an amorphous layer at the interface, which the calculation lacks, but it fails without them too. SiGe and interface energies are unchecked. So these values are this method's, and aren't known to be a real contact's.", "properties": {}}, "notes": ["every interface is clean and at 0 K; the search lets the outer 3 to 4 Å of each crystal mix, which for a reactive metal can take up most or all of the contact, as that may be only 11 Å thick", "the search is short and can miss the lowest arrangement, and the barriers have no image lowering or band bending", "the k-mesh is shifted to leave out the zone's centre, so states at a band's very edge aren't sampled; a negative barrier means that the Fermi level lies in the band, and its size is rough", "VASP supplied the band edges' small steps from the k-mesh to the true extrema, and the spin–orbit shift"], "caution": "Some of these results are doubtful; see the notes after them.", "electron_barrier_eV": 0.53, "hole_barrier_eV": 0.59, "hse06_band_gap_eV": 1.12, "interface_energy_J_per_m2": -0.25, "interface_energy_with_no_reservoir_J_per_m2": 0.25, "values_are": "means over the cells", "cells_without_a_result": 0, "barrier_standard_error_eV": 0.1, "barrier_standard_error_is": "from the 0.14 eV by which such a contact's cells usually scatter", "chemical_potentials_against_the_elements_eV": {"Si": 0.0, "Ta": -1.3, "Rh": -0.43}, "cells": [{"contact_face": "(100)", "contact_strains_percent": [-0.4, -0.4], "area_angstrom2": 74.0, "formula": "Rh55Si90Ta15", "electron_barrier_eV": 0.53, "hole_barrier_eV": 0.59, "interface_energy_J_per_m2": -0.38, "rough_electron_barriers_at_the_semiconductors_upper_and_lower_faces_from_the_field_in_its_middle_eV": [0.48, 0.58], "depth_of_the_deepest_atom_whose_bonding_differs_from_the_bulks_angstrom": 4.1, "k_mesh": [4, 4, 1], "largest_force_eV_per_angstrom": 0.069, "relaxation_settled": true, "thickest_mixed_layer_angstrom": 2.5, "contact_atoms": 70, "contact_atoms_over_3.6_angstrom_from_the_semiconductors": 30, "structure_from_the_learned_potential": {"lattice_angstrom": [[3.846, 7.693, 0.0], [-7.693, 3.846, 0.0], [-1.168, 0.014, 36.472]], "species": ["Ta", "Ta", "Rh", "Rh", "Ta", "Ta", "Rh", "Ta", "Rh", "Rh", "Si", "Rh", "Si", "Si", "Rh", "Rh", "Rh", "Si", "Rh", "Rh", "Rh", "Si", "Si", "Rh", "Rh", "Si", "Si", "Rh", "Si", "Si", "Si", "Si", "Si", "Si", "Si", "Si", "Si", "Si", "Si", "Si", "Si", "Si", "Si", "Si", "Si", "Si", "Si", "Si", "Si", "Si", "Si", "Si", "Si", "Si", "Si", "Si", "Si", "Si", "Si", "Si", "Si", "Si", "Si", "Si", "Si", "Si", "Si", "Si", "Si", "Si", "Si", "Si", "Si", "Si", "Si", "Si", "Si", "Si", "Si", "Si", "Si", "Si", "Si", "Si", "Si", "Si", "Si", "Si", "Si", "Si", "Si", "Si", "Si", "Si", "Si", "Si", "Si", "Si", "Si", "Si", "Si", "Rh", "Si", "Si", "Si", "Rh", "Si", "Rh", "Si", "Rh", "Rh", "Si", "Rh", "Rh", "Rh", "Rh", "Si", "Rh", "Si", "Si", "Rh", "Rh", "Ta", "Rh", "Ta", "Ta", "Rh", "Ta", "Ta", "Rh", "Rh", "Rh", "Rh", "Rh", "Rh", "Rh", "Rh", "Rh", "Rh", "Rh", "Rh", "Rh", "Rh", "Rh", "Rh", "Ta", "Ta", "Ta", "Ta", "Ta", "Rh", "Rh", "Rh", "Rh", "Rh", "Rh", "Rh", "Rh", "Rh", "Rh"], "cartesian_positions_angstrom": [[2.663, 6.263, -14.524], [-2.732, 6.968, -14.503], [-3.15, 4.37, -14.44], [-5.411, 7.412, -14.334], [-5.847, 4.704, -14.291], [-0.388, 3.942, -14.249], [-0.001, 6.717, -14.26], [-3.53, 1.743, -14.233], [-0.913, 1.242, -14.176], [-2.378, 9.594, -14.173], [-3.912, 8.552, -12.514], [-1.574, 5.308, -12.384], [-1.126, 7.688, -12.371], [1.522, 7.674, -12.382], [-4.219, 6.06, -12.358], [1.471, 5.287, -12.339], [0.75, 2.35, -12.248], [-3.439, 3.821, -12.265], [-3.778, 11.007, -12.147], [-1.104, 9.919, -11.517], [-2.009, 2.204, -11.413], [-5.619, 4.45, -11.262], [-0.208, 4.031, -10.976], [-2.747, 7.816, -10.582], [-0.113, 6.381, -10.337], [-0.154, 1.04, -10.319], [-4.03, 9.771, -10.137], [-5.649, 7.664, -10.008], [-3.891, 5.841, -10.023], [0.148, 8.663, -9.99], [-1.897, 9.612, -8.95], [1.658, 5.971, -8.86], [-1.82, 5.817, -8.841], [-1.898, 1.919, -8.859], [-5.988, 5.526, -8.956], [1.881, 3.938, -7.564], [-1.945, 7.72, -7.468], [-1.894, 3.863, -7.52], [-5.748, 3.779, -7.456], [1.954, 7.748, -7.394], [-0.011, 7.708, -6.105], [-3.809, 3.84, -6.135], [-3.895, 7.704, -6.156], [-7.658, 3.834, -6.091], [0.006, 3.835, -6.147], [0.0, 9.616, -4.76], [-3.846, 5.77, -4.76], [-3.846, 9.616, -4.76], [0.0, 1.923, -4.76], [0.0, 5.77, -4.76], [1.923, 5.77, -3.4], [-1.923, 1.923, -3.4], [-1.923, 5.77, -3.4], [-1.923, 9.616, -3.4], [-5.77, 5.77, -3.4], [1.923, 7.693, -2.04], [-1.923, 3.846, -2.04], [-1.923, 7.693, -2.04], [-5.77, 3.846, -2.04], [-5.77, 7.693, -2.04], [-3.846, 7.693, -0.68], [-7.693, 3.846, -0.68], [0.0, 3.846, -0.68], [0.0, 7.693, -0.68], [-3.846, 3.846, -0.68], [-3.846, 9.616, 0.68], [0.0, 1.923, 0.68], [0.0, 5.77, 0.68], [0.0, 9.616, 0.68], [-3.846, 5.77, 0.68], [-1.923, 5.77, 2.04], [-1.923, 9.616, 2.04], [-5.77, 5.77, 2.04], [1.923, 5.77, 2.04], [-1.923, 1.923, 2.04], [-1.923, 7.693, 3.4], [-5.77, 3.846, 3.4], [-5.77, 7.693, 3.4], [1.923, 7.693, 3.4], [-1.923, 3.846, 3.4], [0.0, 3.846, 4.76], [0.0, 7.693, 4.76], [-3.846, 3.846, 4.76], [-3.846, 7.693, 4.76], [-3.846, 11.539, 4.76], [0.035, 5.757, 6.11], [0.006, 9.64, 6.132], [-3.85, 5.754, 6.119], [-3.868, 9.622, 6.118], [0.015, 1.917, 6.146], [-1.887, 5.749, 7.41], [-1.94, 9.69, 7.439], [1.924, 5.665, 7.513], [-5.746, 5.625, 7.514], [-1.918, 2.041, 7.517], [1.586, 7.693, 8.687], [-1.981, 7.704, 8.672], [1.727, 3.66, 8.862], [-2.041, 4.058, 9.006], [-5.834, 3.748, 9.044], [-0.229, 8.45, 10.006], [2.196, 5.78, 10.051], [3.612, 7.778, 10.148], [-3.921, 5.115, 10.171], [-3.596, 8.309, 10.199], [-1.825, 1.926, 10.147], [-0.043, 3.694, 10.367], [-4.471, 2.957, 11.061], [-1.278, 6.545, 11.198], [-5.257, 6.949, 11.124], [0.165, 5.116, 12.28], [-2.619, 10.478, 12.321], [0.209, 8.069, 12.307], [-2.862, 5.162, 12.368], [2.906, 7.47, 12.349], [-2.666, 8.108, 12.37], [-2.517, 2.596, 12.387], [-0.102, 2.372, 12.388], [-5.308, 5.019, 12.44], [-5.05, 8.899, 12.517], [-1.246, 6.64, 14.266], [1.269, 3.657, 14.331], [-0.877, 9.325, 14.351], [-1.984, 1.362, 14.356], [-1.422, 4.005, 14.375], [-3.907, 6.924, 14.383], [-3.612, 9.742, 14.404], [1.374, 6.395, 14.45], [-7.014, 4.708, 14.464], [-4.317, 4.281, 14.473], [2.998, 7.438, 16.332], [-3.116, 2.809, 16.332], [-5.439, 5.88, 16.342], [-0.049, 5.125, 16.31], [-2.387, 8.188, 16.244], [-5.842, 3.175, 16.347], [-0.418, 2.437, 16.302], [-2.735, 5.502, 16.298], [-5.07, 8.589, 16.364], [0.288, 7.851, 16.273], [-3.513, 9.728, 18.281], [-1.984, 1.272, 18.284], [-4.279, 4.337, 18.28], [1.078, 3.578, 18.269], [-1.201, 6.677, 18.247], [-6.99, 4.734, 18.258], [-1.601, 3.949, 18.258], [-3.886, 7.041, 18.259], [1.478, 6.283, 18.285], [-0.829, 9.372, 18.272], [3.04, 7.439, 20.243], [-3.132, 2.804, 20.279], [-5.471, 5.891, 20.183], [-0.083, 5.102, 20.219], [-2.342, 8.215, 20.248], [-5.845, 3.176, 20.264], [-0.446, 2.399, 20.269], [-2.708, 5.506, 20.202], [-5.054, 8.582, 20.196], [0.315, 7.843, 20.25]]}, "structure_relaxed_in_r2scan": {"lattice_angstrom": [[3.846, 7.693, 0.0], [-7.693, 3.846, 0.0], [-1.183, -0.045, 36.476]], "species": ["Ta", "Ta", "Rh", "Rh", "Ta", "Ta", "Rh", "Ta", "Rh", "Rh", "Si", "Rh", "Si", "Si", "Rh", "Rh", "Rh", "Si", "Rh", "Rh", "Rh", "Si", "Si", "Rh", "Rh", "Si", "Si", "Rh", "Si", "Si", "Si", "Si", "Si", "Si", "Si", "Si", "Si", "Si", "Si", "Si", "Si", "Si", "Si", "Si", "Si", "Si", "Si", "Si", "Si", "Si", "Si", "Si", "Si", "Si", "Si", "Si", "Si", "Si", "Si", "Si", "Si", "Si", "Si", "Si", "Si", "Si", "Si", "Si", "Si", "Si", "Si", "Si", "Si", "Si", "Si", "Si", "Si", "Si", "Si", "Si", "Si", "Si", "Si", "Si", "Si", "Si", "Si", "Si", "Si", "Si", "Si", "Si", "Si", "Si", "Si", "Si", "Si", "Si", "Si", "Si", "Si", "Rh", "Si", "Si", "Si", "Rh", "Si", "Rh", "Si", "Rh", "Rh", "Si", "Rh", "Rh", "Rh", "Rh", "Si", "Rh", "Si", "Si", "Rh", "Rh", "Ta", "Rh", "Ta", "Ta", "Rh", "Ta", "Ta", "Rh", "Rh", "Rh", "Rh", "Rh", "Rh", "Rh", "Rh", "Rh", "Rh", "Rh", "Rh", "Rh", "Rh", "Rh", "Rh", "Ta", "Ta", "Ta", "Ta", "Ta", "Rh", "Rh", "Rh", "Rh", "Rh", "Rh", "Rh", "Rh", "Rh", "Rh"], "cartesian_positions_angstrom": [[2.661, 6.292, -14.533], [-2.739, 7.013, -14.517], [-3.134, 4.414, -14.452], [-5.414, 7.438, -14.301], [-5.834, 4.746, -14.327], [-0.377, 3.958, -14.331], [-0.02, 6.727, -14.252], [-3.542, 1.755, -14.278], [-0.905, 1.256, -14.178], [-2.396, 9.633, -14.183], [-3.903, 8.577, -12.512], [-1.528, 5.234, -12.399], [-1.107, 7.635, -12.346], [1.557, 7.755, -12.385], [-4.188, 6.044, -12.34], [1.487, 5.382, -12.32], [0.745, 2.383, -12.255], [-3.466, 3.802, -12.314], [-3.777, 11.038, -12.113], [-1.152, 9.932, -11.581], [-2.006, 2.26, -11.389], [-5.614, 4.468, -11.26], [-0.166, 4.061, -10.919], [-2.739, 7.814, -10.585], [-0.171, 6.433, -10.356], [-0.143, 1.135, -10.339], [-4.05, 9.765, -10.128], [-5.652, 7.671, -9.982], [-3.918, 5.886, -9.986], [0.114, 8.764, -9.983], [-1.932, 9.579, -8.915], [1.613, 5.98, -8.879], [-1.837, 5.83, -8.828], [-1.898, 1.918, -8.835], [-6.008, 5.526, -8.923], [1.881, 3.94, -7.563], [-1.965, 7.708, -7.435], [-1.895, 3.87, -7.518], [-5.74, 3.757, -7.453], [1.958, 7.732, -7.396], [-0.013, 7.705, -6.103], [-3.806, 3.845, -6.131], [-3.908, 7.702, -6.141], [-7.657, 3.828, -6.091], [0.005, 3.836, -6.15], [0.0, 9.616, -4.76], [-3.846, 5.77, -4.76], [-3.846, 9.616, -4.76], [0.0, 1.923, -4.76], [0.0, 5.77, -4.76], [1.923, 5.77, -3.4], [-1.923, 1.923, -3.4], [-1.923, 5.77, -3.4], [-1.923, 9.616, -3.4], [-5.77, 5.77, -3.4], [1.923, 7.693, -2.04], [-1.923, 3.846, -2.04], [-1.923, 7.693, -2.04], [-5.77, 3.846, -2.04], [-5.77, 7.693, -2.04], [-3.846, 7.693, -0.68], [-7.693, 3.846, -0.68], [0.0, 3.846, -0.68], [0.0, 7.693, -0.68], [-3.846, 3.846, -0.68], [-3.846, 9.616, 0.68], [0.0, 1.923, 0.68], [0.0, 5.77, 0.68], [0.0, 9.616, 0.68], [-3.846, 5.77, 0.68], [-1.923, 5.77, 2.04], [-1.923, 9.616, 2.04], [-5.77, 5.77, 2.04], [1.923, 5.77, 2.04], [-1.923, 1.923, 2.04], [-1.923, 7.693, 3.4], [-5.77, 3.846, 3.4], [-5.77, 7.693, 3.4], [1.923, 7.693, 3.4], [-1.923, 3.846, 3.4], [0.0, 3.846, 4.76], [0.0, 7.693, 4.76], [-3.846, 3.846, 4.76], [-3.846, 7.693, 4.76], [-3.846, 11.539, 4.76], [0.05, 5.757, 6.103], [0.011, 9.639, 6.144], [-3.85, 5.762, 6.118], [-3.837, 9.624, 6.114], [0.017, 1.919, 6.14], [-1.874, 5.792, 7.402], [-1.93, 9.72, 7.466], [1.955, 5.72, 7.491], [-5.748, 5.663, 7.519], [-1.905, 2.102, 7.513], [1.579, 7.722, 8.654], [-1.958, 7.735, 8.708], [1.662, 3.723, 8.819], [-2.075, 4.118, 8.996], [-5.857, 3.794, 9.073], [-0.194, 8.494, 10.028], [2.218, 5.837, 9.998], [3.588, 7.849, 10.192], [-3.989, 5.161, 10.158], [-3.604, 8.331, 10.238], [-1.881, 1.966, 10.046], [-0.072, 3.688, 10.346], [-4.47, 3.01, 11.1], [-1.273, 6.579, 11.229], [-5.337, 7.01, 11.072], [0.12, 5.105, 12.28], [-2.567, 10.476, 12.382], [0.226, 8.062, 12.31], [-2.86, 5.209, 12.339], [2.944, 7.41, 12.389], [-2.643, 8.107, 12.397], [-2.516, 2.581, 12.377], [-0.138, 2.352, 12.343], [-5.331, 5.12, 12.422], [-5.041, 8.867, 12.538], [-1.251, 6.616, 14.262], [1.235, 3.604, 14.309], [-0.874, 9.274, 14.413], [-1.978, 1.313, 14.342], [-1.458, 3.988, 14.397], [-3.919, 6.936, 14.419], [-3.6, 9.708, 14.419], [1.383, 6.352, 14.471], [-7.04, 4.696, 14.477], [-4.363, 4.22, 14.372], [2.992, 7.412, 16.334], [-3.141, 2.782, 16.313], [-5.446, 5.848, 16.326], [-0.067, 5.089, 16.298], [-2.406, 8.154, 16.26], [-5.844, 3.148, 16.336], [-0.436, 2.411, 16.293], [-2.76, 5.459, 16.266], [-5.08, 8.548, 16.356], [0.282, 7.817, 16.285], [-3.525, 9.707, 18.273], [-1.997, 1.251, 18.282], [-4.287, 4.313, 18.27], [1.056, 3.55, 18.268], [-1.215, 6.641, 18.248], [-6.995, 4.702, 18.254], [-1.626, 3.92, 18.249], [-3.911, 7.011, 18.253], [1.47, 6.243, 18.272], [-0.835, 9.337, 18.264], [3.022, 7.406, 20.242], [-3.153, 2.77, 20.277], [-5.482, 5.856, 20.181], [-0.097, 5.076, 20.227], [-2.359, 8.188, 20.244], [-5.869, 3.145, 20.262], [-0.459, 2.364, 20.269], [-2.72, 5.482, 20.195], [-5.07, 8.554, 20.195], [0.291, 7.814, 20.25]]}}, {"contact_face": "(100)", "contact_strains_percent": [-0.4, -0.4], "area_angstrom2": 59.2, "formula": "Rh45Si64Ta12", "electron_barrier_eV": 0.53, "hole_barrier_eV": 0.59, "interface_energy_J_per_m2": -0.12, "rough_electron_barriers_at_the_semiconductors_upper_and_lower_faces_from_the_field_in_its_middle_eV": [0.37, 0.68], "depth_of_the_deepest_atom_whose_bonding_differs_from_the_bulks_angstrom": 5.4, "k_mesh": [4, 4, 1], "largest_force_eV_per_angstrom": 0.033, "relaxation_settled": true, "thickest_mixed_layer_angstrom": 1.5, "contact_atoms": 57, "contact_atoms_over_3.6_angstrom_from_the_semiconductors": 32, "structure_from_the_learned_potential": {"lattice_angstrom": [[7.693, 0.0, 0.0], [0.0, 7.693, 0.0], [-0.009, -1.933, 34.793]], "species": ["Rh", "Rh", "Rh", "Rh", "Ta", "Ta", "Ta", "Ta", "Rh", "Rh", "Rh", "Rh", "Rh", "Rh", "Rh", "Rh", "Si", "Si", "Si", "Si", "Si", "Si", "Si", "Si", "Si", "Si", "Si", "Si", "Si", "Si", "Si", "Si", "Si", "Si", "Si", "Si", "Si", "Si", "Si", "Si", "Si", "Si", "Si", "Si", "Si", "Si", "Si", "Si", "Si", "Si", "Si", "Si", "Si", "Si", "Si", "Si", "Si", "Si", "Si", "Si", "Si", "Si", "Si", "Si", "Si", "Si", "Si", "Si", "Si", "Si", "Si", "Si", "Rh", "Si", "Si", "Si", "Si", "Si", "Si", "Si", "Si", "Rh", "Rh", "Rh", "Rh", "Rh", "Rh", "Rh", "Rh", "Ta", "Ta", "Ta", "Ta", "Rh", "Rh", "Rh", "Rh", "Rh", "Rh", "Rh", "Rh", "Rh", "Rh", "Rh", "Rh", "Rh", "Rh", "Rh", "Rh", "Ta", "Ta", "Ta", "Ta", "Rh", "Rh", "Rh", "Rh", "Rh", "Rh", "Rh", "Rh"], "cartesian_positions_angstrom": [[7.695, 1.93, -13.517], [3.849, 1.93, -13.517], [7.695, 5.776, -13.517], [3.849, 5.776, -13.517], [1.926, 7.699, -13.432], [5.772, 3.853, -13.432], [5.772, 7.699, -13.432], [1.926, 3.853, -13.432], [7.697, 7.698, -11.578], [3.85, 3.851, -11.578], [7.697, 3.851, -11.578], [3.85, 7.698, -11.578], [1.928, 1.927, -11.508], [5.774, 5.773, -11.508], [1.928, 5.773, -11.508], [5.774, 1.927, -11.508], [3.85, 5.776, -10.184], [7.696, 1.929, -10.184], [7.696, 5.776, -10.184], [3.85, 1.929, -10.184], [5.774, 5.773, -8.835], [5.774, 1.926, -8.835], [1.928, 1.926, -8.835], [1.928, 5.773, -8.835], [5.772, 3.849, -7.487], [5.772, 7.696, -7.487], [1.926, 3.849, -7.488], [1.926, 7.696, -7.488], [3.848, 3.847, -6.125], [3.848, 0.001, -6.125], [0.003, 3.847, -6.125], [0.003, 0.001, -6.125], [3.846, 5.77, -4.76], [3.846, 1.923, -4.76], [0.0, 5.77, -4.76], [0.0, 1.923, -4.76], [5.77, 1.923, -3.4], [5.77, 5.77, -3.4], [1.923, 1.923, -3.4], [1.923, 5.77, -3.4], [5.77, 3.846, -2.04], [5.77, 7.693, -2.04], [1.923, 3.846, -2.04], [1.923, 7.693, -2.04], [0.0, 0.0, -0.68], [0.0, 3.846, -0.68], [3.846, 0.0, -0.68], [3.846, 3.846, -0.68], [0.0, 1.923, 0.68], [0.0, 5.77, 0.68], [3.846, 1.923, 0.68], [3.846, 5.77, 0.68], [1.923, 5.77, 2.04], [1.923, 1.923, 2.04], [5.77, 5.77, 2.04], [5.77, 1.923, 2.04], [1.923, 7.693, 3.4], [1.923, 3.846, 3.4], [5.77, 7.693, 3.4], [5.77, 3.846, 3.4], [3.846, 3.846, 4.76], [3.846, 0.0, 4.76], [0.0, 3.846, 4.76], [0.0, 0.0, 4.76], [3.844, 5.769, 6.123], [3.843, 1.922, 6.131], [7.691, 5.769, 6.16], [7.692, 1.923, 6.052], [1.834, 1.92, 7.452], [5.855, 1.916, 7.452], [5.74, 5.763, 7.511], [1.948, 5.765, 7.513], [3.848, 1.918, 8.762], [1.907, 3.823, 8.858], [5.782, 3.822, 8.857], [1.906, 7.707, 8.857], [5.782, 7.701, 8.858], [7.688, 3.814, 10.237], [7.688, 0.021, 10.237], [3.842, 7.672, 10.265], [3.843, 3.858, 10.265], [5.771, 3.852, 11.563], [1.912, 3.851, 11.562], [5.771, 7.676, 11.562], [1.913, 7.677, 11.561], [7.689, 5.764, 11.609], [3.842, 1.918, 11.606], [7.688, 1.918, 11.638], [3.841, 5.764, 11.633], [1.911, 5.766, 13.485], [5.767, 5.766, 13.486], [5.759, 1.919, 13.489], [1.919, 1.919, 13.488], [3.84, 3.833, 13.566], [3.84, 0.007, 13.566], [7.686, 7.685, 13.572], [7.686, 3.847, 13.572], [1.918, 7.688, 15.486], [1.918, 3.842, 15.486], [5.764, 7.688, 15.486], [5.764, 3.842, 15.486], [3.84, 5.766, 15.487], [3.84, 1.919, 15.497], [7.686, 5.766, 15.496], [7.686, 1.919, 15.49], [3.84, 7.688, 17.422], [3.84, 3.844, 17.422], [7.687, 7.69, 17.422], [7.687, 3.842, 17.422], [1.917, 5.766, 17.423], [1.916, 1.92, 17.423], [5.761, 5.766, 17.423], [5.763, 1.92, 17.423], [1.918, 7.688, 19.358], [1.919, 3.842, 19.358], [5.765, 7.688, 19.358], [5.765, 3.842, 19.358], [3.84, 5.766, 19.352], [3.84, 1.919, 19.35], [7.687, 5.766, 19.35], [7.687, 1.919, 19.351]]}, "structure_relaxed_in_r2scan": {"lattice_angstrom": [[7.693, 0.0, 0.0], [0.0, 7.693, 0.0], [-0.008, -1.93, 34.745]], "species": ["Rh", "Rh", "Rh", "Rh", "Ta", "Ta", "Ta", "Ta", "Rh", "Rh", "Rh", "Rh", "Rh", "Rh", "Rh", "Rh", "Si", "Si", "Si", "Si", "Si", "Si", "Si", "Si", "Si", "Si", "Si", "Si", "Si", "Si", "Si", "Si", "Si", "Si", "Si", "Si", "Si", "Si", "Si", "Si", "Si", "Si", "Si", "Si", "Si", "Si", "Si", "Si", "Si", "Si", "Si", "Si", "Si", "Si", "Si", "Si", "Si", "Si", "Si", "Si", "Si", "Si", "Si", "Si", "Si", "Si", "Si", "Si", "Si", "Si", "Si", "Si", "Rh", "Si", "Si", "Si", "Si", "Si", "Si", "Si", "Si", "Rh", "Rh", "Rh", "Rh", "Rh", "Rh", "Rh", "Rh", "Ta", "Ta", "Ta", "Ta", "Rh", "Rh", "Rh", "Rh", "Rh", "Rh", "Rh", "Rh", "Rh", "Rh", "Rh", "Rh", "Rh", "Rh", "Rh", "Rh", "Ta", "Ta", "Ta", "Ta", "Rh", "Rh", "Rh", "Rh", "Rh", "Rh", "Rh", "Rh"], "cartesian_positions_angstrom": [[7.695, 1.928, -13.494], [3.849, 1.926, -13.493], [7.695, 5.772, -13.494], [3.849, 5.773, -13.493], [1.926, 7.697, -13.408], [5.772, 3.85, -13.405], [5.772, 7.697, -13.408], [1.926, 3.85, -13.405], [7.695, 7.697, -11.597], [3.849, 3.85, -11.593], [7.695, 3.85, -11.591], [3.849, 7.697, -11.596], [1.926, 1.926, -11.492], [5.772, 5.775, -11.492], [1.926, 5.775, -11.492], [5.772, 1.926, -11.492], [3.849, 5.775, -10.183], [7.695, 1.924, -10.183], [7.695, 5.777, -10.183], [3.849, 1.926, -10.182], [5.772, 5.77, -8.843], [5.772, 1.925, -8.843], [1.926, 1.925, -8.843], [1.926, 5.77, -8.843], [5.771, 3.847, -7.496], [5.77, 7.694, -7.498], [1.924, 3.847, -7.497], [1.924, 7.694, -7.498], [3.847, 3.847, -6.129], [3.847, 0.0, -6.13], [0.001, 3.846, -6.129], [0.001, 0.0, -6.13], [3.846, 5.77, -4.76], [3.846, 1.923, -4.76], [0.0, 5.77, -4.76], [0.0, 1.923, -4.76], [5.77, 1.923, -3.4], [5.77, 5.77, -3.4], [1.923, 1.923, -3.4], [1.923, 5.77, -3.4], [5.77, 3.846, -2.04], [5.77, 7.693, -2.04], [1.923, 3.846, -2.04], [1.923, 7.693, -2.04], [0.0, 0.0, -0.68], [0.0, 3.846, -0.68], [3.846, 0.0, -0.68], [3.846, 3.846, -0.68], [0.0, 1.923, 0.68], [0.0, 5.77, 0.68], [3.846, 1.923, 0.68], [3.846, 5.77, 0.68], [1.923, 5.77, 2.04], [1.923, 1.923, 2.04], [5.77, 5.77, 2.04], [5.77, 1.923, 2.04], [1.923, 7.693, 3.4], [1.923, 3.846, 3.4], [5.77, 7.693, 3.4], [5.77, 3.846, 3.4], [3.846, 3.846, 4.76], [3.846, 0.0, 4.76], [0.0, 3.846, 4.76], [0.0, 0.0, 4.76], [3.844, 5.769, 6.132], [3.844, 1.923, 6.134], [7.691, 5.769, 6.172], [7.69, 1.923, 6.053], [1.825, 1.922, 7.463], [5.863, 1.921, 7.464], [5.738, 5.768, 7.536], [1.95, 5.769, 7.536], [3.843, 1.92, 8.792], [1.897, 3.813, 8.868], [5.788, 3.812, 8.868], [1.897, 7.724, 8.868], [5.788, 7.723, 8.868], [7.688, 3.801, 10.261], [7.688, 0.039, 10.261], [3.842, 7.66, 10.301], [3.842, 3.874, 10.3], [5.775, 3.852, 11.557], [1.907, 3.852, 11.556], [5.775, 7.681, 11.557], [1.907, 7.681, 11.556], [7.687, 5.767, 11.623], [3.841, 1.921, 11.606], [7.687, 1.92, 11.688], [3.841, 5.767, 11.651], [1.915, 5.767, 13.484], [5.767, 5.767, 13.484], [5.764, 1.92, 13.49], [1.918, 1.92, 13.49], [3.841, 3.828, 13.554], [3.841, 0.013, 13.554], [7.687, 7.675, 13.566], [7.687, 3.859, 13.565], [1.92, 7.691, 15.48], [1.92, 3.842, 15.48], [5.761, 7.691, 15.48], [5.761, 3.842, 15.48], [3.84, 5.767, 15.469], [3.84, 1.92, 15.482], [7.687, 5.767, 15.488], [7.687, 1.92, 15.471], [3.84, 7.691, 17.408], [3.84, 3.843, 17.408], [7.687, 7.69, 17.409], [7.687, 3.844, 17.409], [1.918, 5.767, 17.41], [1.916, 1.92, 17.41], [5.763, 5.767, 17.41], [5.765, 1.92, 17.41], [1.918, 7.69, 19.331], [1.918, 3.843, 19.331], [5.763, 7.69, 19.331], [5.763, 3.843, 19.331], [3.84, 5.767, 19.335], [3.84, 1.92, 19.336], [7.687, 5.767, 19.34], [7.687, 1.92, 19.34]]}}], "notes_on_the_results": {"notes": ["in all of its cells the two crystals have mixed, so the interface isn't abrupt: the barrier there is that of the mixed layer found, and not of the contact's own crystal and face, and the interface energy includes the heat of that reaction, as far as this thin cell and short search let it go", "the search could add or remove atoms at the chemical potentials given, as if from a reservoir, and the interface energy includes what that gained; had the two crystals been their only source, with pure elements left over, the same cells would give 0.25 J/m², or less if those elements reacted in turn"]}, "run_times": ["structure search with the learned potential PET-MAD, 3 runs (121 to 160 atoms): 508 to 933 s each on 16 vCPUs (AMD EPYC, Intel Xeon).", "r²SCAN relaxation in our DFT code, 2 runs (121 to 160 atoms): 72 to 248 s each on 16 vCPUs (AMD EPYC, Intel Xeon).", "r²SCAN single point in our DFT code (160 atoms): 1,687 s on 16 vCPUs (Intel Xeon).", "r²SCAN single point in our DFT code (121 atoms): 237 s on 16 vCPUs (Intel Xeon)."]}